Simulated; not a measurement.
{"formula": "BaSi2", "space_group": "Pnma", "property": "Seebeck coefficient against doping and temperature", "of": {"carriers": "electrons"}, "method": {"name": "Boltzmann equation at a constant relaxation time, on r²SCAN's bands with spin–orbit coupling", "program": "The DFT code and BoltzTraP2 26.3.1", "known_error": "In our only tests with gaps over 1 eV in r²SCAN, on three oxides and TiCoSb, whose gaps reach 2.2 eV, it fell short of all 14 measured coefficients, typically by a third. Our checks add no k-points between the lines that a note describes, so a value can occasionally be off by several times what they show, above all where many bands cross near an edge, as in a supercell."}, "notes": ["Each mass is that of one parabolic band with as many electrons and the same conductivity or Seebeck coefficient. Those are of the electrons alone, and count the undoped crystal's own among them.", "The values without an axis are for grains of all orientations side by side.", "While one sign of carrier conducts, the coefficient depends on how the relaxation time changes with energy, and not on its length. The second set of values has scattering in proportion to the density of states, which in doped crystals missed measurements by more, nearly always falling short, and sometimes had the wrong sign.", "Doping only moves the Fermi level in the static crystal's bands, which is crude at 10²¹ per cm³. Phonon drag and polarons are left out, and whether the crystal can be so doped or so heated isn't calculated."], "caution": "Some of these results are doubtful; see the notes after them.", "values": {"net_doping_per_cm3": [1e+18, 1e+19, 1e+20, 1e+21], "seebeck_coefficient_microvolt_per_K": {"300 K": [-530, -337, -177, -83], "600 K": [-679, -481, -292, -131], "900 K": [-566, -538, -345, -161]}, "seebeck_coefficient_with_scattering_by_density_of_states_microvolt_per_K": {"300 K": [-430, -235, -64, -38], "600 K": [-560, -363, -176, -70], "900 K": [-395, -441, -253, -106]}, "seebeck_coefficient_by_axis_microvolt_per_K": {"a": {"300 K": [-526, -333, -175, -86], "600 K": [-678, -481, -292, -132], "900 K": [-322, -532, -343, -158]}, "b": {"300 K": [-556, -364, -206, -87], "600 K": [-699, -502, -310, -135], "900 K": [-670, -552, -356, -166]}, "c": {"300 K": [null, null, null, null], "600 K": [null, null, null, null], "900 K": [null, null, null, null]}}, "conductivity_over_relaxation_time_1e18_per_ohm_m_s": {"300 K": [0.043, 0.42, 3.5, 22], "600 K": [0.027, 0.27, 2.6, 21], "900 K": [0.028, 0.22, 2.1, 19]}, "conductivity_over_relaxation_time_by_axis_1e18_per_ohm_m_s": {"a": {"300 K": [0.027, 0.27, 2.2, 14], "600 K": [0.017, 0.17, 1.6, 13], "900 K": [0.021, 0.14, 1.3, 12]}, "b": {"300 K": [0.044, 0.43, 4.0, 33], "600 K": [0.035, 0.35, 3.4, 30], "900 K": [0.037, 0.3, 3.0, 27]}, "c": {"300 K": [null, null, null, null], "600 K": [null, null, null, null], "900 K": [null, null, null, null]}}, "undoped_seebeck_coefficient_microvolt_per_K": {"600 K": null, "900 K": null}, "undoped_seebeck_coefficient_with_scattering_by_density_of_states_microvolt_per_K": {"600 K": null, "900 K": null}, "undoped_seebeck_coefficient_by_axis_microvolt_per_K": {"a": {"600 K": 460, "900 K": 298}, "b": {"600 K": -450, "900 K": -450}, "c": {"600 K": null, "900 K": null}}, "undoped_conductivity_over_relaxation_time_1e18_per_ohm_m_s": {"600 K": 0.00034, "900 K": 0.017}, "undoped_conductivity_over_relaxation_time_by_axis_1e18_per_ohm_m_s": {"a": {"600 K": 0.00039, "900 K": 0.02}, "b": {"600 K": 0.00032, "900 K": 0.018}, "c": {"600 K": null, "900 K": null}}, "undoped_carriers_of_each_sign_per_cm3": {"600 K": 6300000000000000.0, "900 K": 4.5e+17}, "fermi_level_above_the_conduction_band_bottom_eV": {"300 K": [-0.09, -0.03, 0.04, 0.16], "600 K": [-0.26, -0.14, -0.02, 0.14], "900 K": [-0.45, -0.29, -0.11, 0.1]}, "conductivity_mass_in_electron_masses": {"300 K": [0.66, 0.68, 0.81, 1.3], "600 K": [1.0, 1.0, 1.1, 1.4], "900 K": [1.3, 1.3, 1.3, 1.5]}, "seebeck_mass_in_electron_masses": {"300 K": [1.3, 1.4, 1.7, 2.9], "600 K": [2.1, 2.1, 2.2, 2.5], "900 K": [2.2, 2.2, 2.3, 2.3]}, "highest_power_factor_over_relaxation_time_1e10_W_per_m_K2_s": {"300 K": 16, "600 K": 36, "900 K": 48}, "doping_at_that_power_factor_per_cm3": {"300 K": 9e+20, "600 K": 7e+20, "900 K": 9e+20}, "seebeck_coefficient_at_that_power_factor_microvolt_per_K": {"300 K": -89, "600 K": -152, "900 K": -173}, "with_a_coefficient_of_at_least_100_microvolt_per_K": {"highest_power_factor_over_relaxation_time_1e10_W_per_m_K2_s": {"300 K": 15}, "doping_at_that_power_factor_per_cm3": {"300 K": 6e+20}, "seebeck_coefficient_at_that_power_factor_microvolt_per_K": {"300 K": -101}}, "gap_of_these_bands_eV": 1.03}, "structure": {"cell": {"a": 9.019, "b": 6.762, "c": 11.605}, "sites": [["Ba", "4c", 0.0142, 0.25, 0.1923], ["Ba", "4c", 0.3418, 0.25, 0.9047], ["Si", "4c", 0.1981, 0.25, 0.4667], ["Si", "4c", 0.4142, 0.25, 0.5897], ["Si", "8d", 0.1948, 0.0733, 0.6445]], "relaxed_in": "r²SCAN", "starting_structure": "a calculated one from the Materials Project"}, "ground_state": {"method": "r²SCAN", "program": "dft", "energy_above_hull_meV_per_atom": 0, "magnetic_order": "none"}, "notes_on_the_results": {"notes": ["The undoped crystal's own electrons and holes change the coefficient by 10 μV/K or more up to 10¹⁸ per cm³ at 900 K, and the second set's often at heavier doping and lower temperature too. Those values hang on the gap, and on giving electrons and holes the same relaxation time. r²SCAN usually makes a gap too narrow. HSE06 gives these bands a gap of 1.28 eV.", "The bands have a gap of 1.03 eV, against a gap of 1.03 eV without spin–orbit coupling.", "Within 0.3 eV of their bottom, the conduction bands have minima at the zone-boundary point k = (0, 0.5, 0.5) (one valley, shared by 2 bands), at a point near k = (0, 0.45, 0) (2 valleys, 0.07 eV higher), at the zone-boundary point k = (0, 0.5, 0.5) (one valley, shared by 2 bands, 0.15 eV higher) and at the zone-boundary point k = (0.5, 0.5, 0.5) (one valley, 0.23 eV higher). Here k is in the reciprocal axes of the conventional cell. Valleys with a barrier of under 15 meV between them count as one. Where two bands cross, the interpolation can make the crossing look like a valley.", "The sums count the calculated bands' states within 1.2 eV of the band edges, with BoltzTraP2's limit on the Fermi function's argument (fd._FD_XMAX) set to 60. For the second set, our script finds the mean squared velocity at each energy in bins of 0.005 meV, on up to eight randomly shifted k-meshes.", "BoltzTraP2 interpolated the bands from 411 k-points that symmetry leaves distinct, and misses further points near the edges by about 4 meV. The crystal's lattice planes lie up to 11.6 Å apart, so each k-point near a band edge was put on a line of 12 across the zone, at right angles to those planes. As a check, the sums were repeated with lines of half as many, and with a Fourier series that is smoother from one line to the next, each time with other random shifts. That changes the given tables of Seebeck coefficients and conductivities by 4% or less, with a coefficient's size taken as at least 86 μV/K and at most 500. Any that it changes by over 5%, or doesn't give, is null, as is an axis's coefficient wherever its conductivity is. So is any mass or power factor that rests on one, or itself changes by over 10%, or whose best doping isn't settled.", "The undoped values hang on the gap, and the coefficient above all on the assumption that electrons and holes have the same relaxation time. At 600 K they hold only for a perfect crystal, since a real one's defects can outnumber so few carriers. At 300 K so few carriers cross the gap that they aren't given.", "The highest power factor is sought among the dopings of 10¹⁷ to 10²¹ per cm³ that give the coefficient the carriers' own sign, and leave the Fermi level within 0.5 eV of the gap. At 300 K its coefficient is under 100 μV/K in size, so the carriers' own conduction of heat would leave a poor thermoelectric.", "The remaining notes are on the crystal's structure and ground state.", "At its size, the gap in r²SCAN is typically 20 to 40% too narrow, by our tests, and can be under half the real one."]}, "run_times": {"this_property": ["r²SCAN+SOC single point with band energies, 4 runs (24 atoms, 18 k-points): from 42 s (bands at 18 k-points) to 77 s (bands at 92 k-points) on 16 vCPUs, summing to 3.9 min.", "r²SCAN+SOC single point with band energies (24 atoms, 18 k-points, bands at 244 k-points): 3.8 min on 16 vCPUs (Intel Xeon).", "BoltzTraP2, band interpolation and Boltzmann transport, 3 runs (24 atoms, 22 bands): from 14 s to 24 s (both of those: 411 irreducible k-points) on 4 vCPUs (AMD EPYC), summing to 61 s.", "BoltzTraP2, band interpolation and search for valleys (24 atoms, 22 bands, 173 irreducible k-points): 6 s on 4 vCPUs (AMD EPYC).", "Together these used 2.1 vCPU-hours."]}}